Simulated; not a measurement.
{"material": "amorphous SiO₂/largely crystalline HfO₂ with an oxide layer of 75% Be and 25% Ga", "family": "dipole layers between amorphous silica and largely crystalline hafnia", "design": {"dopant": "Ga", "codopant": "Be", "share": 75}, "added_cations_1e14_per_cm2": {"Be": 5.44, "Ga": 1.81}, "method": "Learned potentials made this structure. NEP89 quenched the two films, and PET-MAD relaxed them, and then, with every mass set to 25 u, melted the middle of the stack at 5000 K, held it at 3200 K for 4.5 ps, cooled it to 1400 K in 9 ps and then to 100 K, and relaxed it. r²SCAN at 500 eV (PAW, Γ point, dipole correction) then relaxed it for up to 12 steps, towards 0.12 eV/Å. Atoms tagged 0 stayed where the potentials put them, and those tagged 2 moved as one body. The undoped stacks' and crystalline oxides' values were calculated beforehand in the DFT code, with the same PAW files. A threshold shift is the vacuum step of a blank, which is the same stack with a layer of HfO₂, less this stack's.", "check_against_measurements": "This method missed its check: for six elements, differences between mean shifts were 0.32 V off, where 0.25 was allowed and predicting no change gives 0.44. That supports a large change's direction, and not its size. The other quantities are unchecked. No measured shift was compared for Be. No measured shift was compared for Ga.", "limits": "There is no silicon channel, gate metal or fixed charge, and the layer was put at the interface by hand. The potentials have no explicit long-range electrostatics. PET-MAD's energies favour large dipoles more than r²SCAN's do, so it probably exaggerates differences between layers. The slab's free faces can set its gap. The melt's height is fixed by an assumed volume for each oxide, which the added thickness mostly repeats.", "note": "This is one small glass. Its step scatters from glass to glass by 0.6 to 1.2 V, depending on the layer, so only the mean of many is a prediction. A state's shares are as the DFT code divides it among the atoms, and another division would give other shares.", "zero_of_the_shifts": "The blank only adds HfO₂ to HfO₂, which should shift nothing, yet its vacuum step lies 0.26 ± 0.05 V from that of the stack with no layer, for an unknown cause. So the zero of these shifts is unsure by about that much, and those from the blank were mostly more negative than the measured ones.", "threshold_shift_of_all_cells_V": {"mean": 0.144, "standard_error": 0.078, "cells": 127, "mean_from_the_stack_with_no_layer": 0.412}, "r2SCAN": {"vacuum_step_hafnia_less_silica_eV": -0.974, "slab_gap_eV": 4.074, "highest_filled_state_shares": {"Si": 0.0, "O": 0.95, "Hf": 0.04, "Be": 0.01, "Ga": 0.0}, "lowest_empty_state_shares": {"Si": 0.0, "O": 0.47, "Hf": 0.5, "Be": 0.0, "Ga": 0.03}, "threshold_shift_V": -0.57, "largest_force_left_eV_per_angstrom": 0.065, "dopants": {"Be": {"effective_coordination_number": 2.98, "oxygen_bond_angstrom": 1.56, "share_of_its_oxygens_on_Si": 0.38, "share_of_its_oxygens_on_Hf": 0.56}, "Ga": {"effective_coordination_number": 3.87, "oxygen_bond_angstrom": 1.828, "share_of_its_oxygens_on_Si": 0.25, "share_of_its_oxygens_on_Hf": 0.62}}, "Si_O_Si_bridges": 44, "oxygens_on_one_Si": 8, "O_O_bonds": 0}, "structure_from_the_learned_potentials": {"cell_angstrom": [10.5, 10.5, 28.0], "elements": "Si O Si Si Si O O O O Si O O Si O O O O O Si O O Si O O Si Si O Si O Si O O O O Si O O Si O Si O O O Si Si O Si Si Si O Si O O O Si O O O O O O O O Si O O O O O Si O O Hf O Hf O O O O O O Hf O O O Hf Hf O Hf O O Hf Hf Hf O O Hf O Hf O O Hf Hf Hf O Hf O O O Hf O O Hf Hf Hf O O O O O O Hf O O Hf O O O O O O O O O O Hf O O Hf Hf O O O O Be O Be Ga O Be Be Be O O O O Be O O O Ga", "tags": "00001001110001000001110011011001110110111000011011000011100110111100100022121212221221212222211121112112212222112212212112211122222111111211111111111111111111111", "positions_angstrom": [[8.664, 9.329, 6.353], [10.185, 8.838, 6.292], [7.684, 6.596, 6.206], [7.259, 2.282, 8.632], [8.818, 8.426, 11.223], [2.057, 10.131, 6.274], [5.978, 1.662, 7.838], [1.766, 6.706, 11.537], [4.049, 6.18, 12.602], [2.886, 2.45, 9.132], [9.453, 3.037, 5.359], [3.985, 9.291, 7.749], [4.941, 5.082, 6.379], [10.032, 0.063, 9.295], [10.035, 4.465, 7.608], [1.264, 8.725, 8.338], [8.048, 9.364, 7.873], [1.68, 3.224, 8.405], [7.469, 8.053, 8.673], [6.095, 9.101, 12.266], [3.742, 7.404, 10.006], [0.879, 0.459, 12.177], [6.226, 5.941, 5.863], [8.746, 0.332, 5.743], [5.392, 4.389, 9.294], [3.316, 7.168, 11.584], [8.416, 2.32, 7.517], [9.117, 0.702, 10.496], [4.29, 3.198, 9.297], [5.539, 1.998, 6.292], [4.389, 0.881, 6.022], [0.203, 6.294, 16.608], [10.262, 8.228, 10.515], [7.871, 1.547, 9.945], [3.386, 0.126, 7.064], [2.39, 2.354, 10.66], [0.475, 4.991, 9.997], [2.026, 5.938, 6.227], [8.533, 9.99, 11.405], [4.728, 9.718, 11.79], [6.874, 3.776, 9.016], [6.88, 1.986, 5.37], [7.811, 8.13, 5.605], [4.512, 8.522, 9.051], [0.859, 4.606, 8.522], [1.872, 1.525, 12.9], [2.283, 2.9, 12.159], [1.22, 8.806, 6.716], [0.759, 5.453, 11.494], [5.594, 5.009, 10.748], [9.922, 4.499, 5.979], [8.8, 5.603, 5.584], [1.813, 5.718, 7.828], [5.887, 7.891, 8.532], [8.713, 6.149, 13.149], [1.307, 4.172, 12.315], [6.508, 7.574, 14.401], [4.932, 5.23, 7.983], [3.539, 5.602, 5.761], [1.483, 10.086, 10.893], [3.646, 3.44, 12.89], [0.9, 5.006, 5.463], [4.686, 9.721, 10.166], [0.6, 9.379, 9.689], [7.768, 7.792, 10.211], [8.407, 7.761, 12.699], [4.967, 3.49, 6.068], [1.839, 7.519, 5.974], [0.512, 9.955, 13.422], [8.409, 1.913, 5.946], [7.998, 6.759, 7.821], [3.024, 1.074, 8.307], [6.23, 5.268, 21.115], [7.341, 3.518, 20.824], [4.876, 9.299, 17.524], [10.062, 0.015, 20.627], [7.424, 1.235, 18.172], [7.672, 1.769, 22.638], [6.097, 5.241, 19.058], [4.863, 1.765, 22.59], [10.062, 3.511, 20.623], [3.565, 0.015, 22.214], [3.444, 8.686, 12.361], [2.093, 0.014, 20.822], [7.343, 0.02, 20.825], [10.009, 0.397, 15.206], [0.978, 1.765, 21.104], [1.699, 7.032, 14.573], [0.98, 8.765, 21.106], [2.421, 8.766, 22.636], [2.42, 1.768, 22.63], [8.817, 3.515, 22.211], [0.979, 5.264, 21.105], [1.259, 3.519, 18.27], [4.437, 4.976, 14.927], [5.862, 10.404, 16.374], [6.23, 8.769, 21.113], [1.352, 9.821, 15.924], [8.844, 4.996, 16.345], [5.287, 2.934, 17.344], [4.814, 0.018, 20.63], [10.368, 6.984, 18.418], [2.317, 8.779, 14.492], [8.817, 0.017, 22.213], [7.674, 5.266, 22.641], [3.623, 3.353, 16.075], [10.115, 1.766, 22.583], [4.864, 5.266, 22.589], [2.092, 7.015, 20.823], [6.227, 1.768, 21.114], [4.924, 2.1, 15.045], [10.268, 3.611, 16.955], [3.566, 7.014, 22.215], [3.563, 3.515, 22.214], [6.723, 1.668, 16.275], [10.06, 7.014, 20.623], [4.863, 8.765, 22.586], [3.96, 8.442, 15.565], [2.42, 5.265, 22.635], [7.033, 6.058, 16.473], [0.931, 5.349, 19.051], [8.819, 7.015, 22.214], [7.673, 8.771, 22.64], [1.05, 1.686, 19.029], [8.501, 10.231, 18.758], [5.152, 7.284, 17.483], [4.812, 7.016, 20.63], [10.115, 5.263, 22.58], [4.812, 3.515, 20.631], [2.092, 3.517, 20.818], [10.115, 8.76, 22.582], [6.407, 3.144, 12.777], [9.85, 0.202, 17.328], [6.443, 8.958, 18.94], [1.807, 4.385, 15.443], [5.276, 6.741, 15.534], [8.704, 8.274, 18.216], [7.342, 7.019, 20.83], [1.421, 10.489, 17.895], [7.032, 6.906, 18.33], [0.875, 8.788, 18.885], [2.025, 2.224, 16.678], [7.418, 5.196, 12.935], [3.322, 10.255, 18.09], [6.876, 8.302, 13.201], [8.098, 0.724, 15.137], [3.918, 4.942, 13.441], [4.83, 3.988, 18.749], [3.195, 4.242, 17.961], [7.244, 3.85, 13.908], [0.835, 3.09, 15.732], [1.222, 5.866, 15.48], [4.431, 0.663, 12.381], [10.151, 1.38, 11.56], [0.077, 2.118, 14.832], [8.739, 5.711, 18.285], [6.4, 4.497, 11.906], [7.628, 3.561, 15.363], [9.259, 5.883, 14.597], [9.814, 5.837, 12.036], [5.0, 2.104, 13.237]]}, "structure_after_r2SCAN": {"cell_angstrom": [10.5, 10.5, 28.0], "elements": "Si O Si Si Si O O O O Si O O Si O O O O O Si O O Si O O Si Si O Si O Si O O O O Si O O Si O Si O O O Si Si O Si Si Si O Si O O O Si O O O O O O O O Si O O O O O Si O O Hf O Hf O O O O O O Hf O O O Hf Hf O Hf O O Hf Hf Hf O O Hf O Hf O O Hf Hf Hf O Hf O O O Hf O O Hf Hf Hf O O O O O O Hf O O Hf O O O O O O O O O O Hf O O Hf Hf O O O O Be O Be Ga O Be Be Be O O O O Be O O O Ga", "tags": "00001001110001000001110011011001110110111000011011000011100110111100100022121212221221212222211121112112212222112212212112211122222111111211111111111111111111111", "positions_angstrom": [[8.664, 9.329, 6.353], [10.185, 8.838, 6.292], [7.684, 6.596, 6.206], [7.259, 2.282, 8.632], [8.829, 8.453, 11.214], [2.057, 10.131, 6.274], [5.978, 1.662, 7.838], [1.767, 6.712, 11.515], [4.059, 6.206, 12.582], [2.888, 2.453, 9.131], [9.453, 3.037, 5.359], [3.985, 9.291, 7.749], [4.941, 5.082, 6.379], [10.034, 0.075, 9.272], [10.035, 4.465, 7.608], [1.264, 8.725, 8.338], [8.048, 9.364, 7.873], [1.68, 3.224, 8.405], [7.469, 8.053, 8.673], [6.1, 9.163, 12.247], [3.732, 7.408, 9.99], [0.888, 0.481, 12.147], [6.226, 5.941, 5.863], [8.746, 0.332, 5.743], [5.392, 4.39, 9.287], [3.312, 7.189, 11.571], [8.416, 2.32, 7.517], [9.127, 0.72, 10.478], [4.296, 3.193, 9.287], [5.539, 1.998, 6.292], [4.389, 0.881, 6.022], [0.186, 6.339, 16.541], [10.274, 8.255, 10.513], [7.871, 1.557, 9.943], [3.386, 0.126, 7.064], [2.39, 2.38, 10.656], [0.463, 4.997, 9.989], [2.026, 5.938, 6.227], [8.538, 10.015, 11.386], [4.721, 9.747, 11.768], [6.875, 3.779, 9.006], [6.88, 1.986, 5.37], [7.811, 8.13, 5.605], [4.512, 8.522, 9.051], [0.859, 4.606, 8.522], [1.87, 1.543, 12.886], [2.26, 2.926, 12.153], [1.22, 8.806, 6.716], [0.744, 5.475, 11.483], [5.584, 5.045, 10.721], [9.922, 4.499, 5.979], [8.8, 5.603, 5.584], [1.813, 5.718, 7.828], [5.887, 7.891, 8.532], [8.699, 6.197, 13.117], [1.27, 4.186, 12.302], [6.494, 7.623, 14.359], [4.932, 5.23, 7.983], [3.539, 5.602, 5.761], [1.503, 10.119, 10.858], [3.625, 3.48, 12.864], [0.9, 5.006, 5.463], [4.694, 9.726, 10.145], [0.607, 9.4, 9.679], [7.784, 7.805, 10.207], [8.407, 7.812, 12.691], [4.967, 3.49, 6.068], [1.839, 7.519, 5.974], [0.501, 9.965, 13.365], [8.409, 1.913, 5.946], [7.998, 6.759, 7.821], [3.024, 1.074, 8.307], [6.199, 5.319, 21.027], [7.31, 3.569, 20.736], [4.834, 9.331, 17.429], [10.032, 0.067, 20.539], [7.399, 1.284, 18.09], [7.641, 1.82, 22.55], [6.086, 5.281, 18.973], [4.832, 1.817, 22.502], [10.031, 3.562, 20.535], [3.534, 0.066, 22.126], [3.443, 8.71, 12.326], [2.062, 0.066, 20.734], [7.312, 0.071, 20.737], [9.974, 0.422, 15.154], [0.947, 1.816, 21.016], [1.684, 7.056, 14.514], [0.949, 8.816, 21.018], [2.39, 8.818, 22.548], [2.39, 1.819, 22.542], [8.786, 3.567, 22.124], [0.949, 5.315, 21.017], [1.222, 3.576, 18.192], [4.408, 5.007, 14.899], [5.831, 10.44, 16.296], [6.2, 8.821, 21.025], [1.326, 9.848, 15.868], [8.818, 5.035, 16.296], [5.259, 2.968, 17.268], [4.783, 0.069, 20.542], [10.343, 7.041, 18.341], [2.29, 8.808, 14.45], [8.786, 0.069, 22.125], [7.643, 5.318, 22.553], [3.588, 3.37, 16.009], [10.084, 1.818, 22.495], [4.833, 5.318, 22.501], [2.061, 7.066, 20.735], [6.196, 1.82, 21.026], [4.892, 2.12, 14.978], [10.229, 3.64, 16.881], [3.535, 7.066, 22.127], [3.532, 3.566, 22.126], [6.696, 1.698, 16.201], [10.029, 7.066, 20.535], [4.833, 8.816, 22.498], [3.94, 8.486, 15.504], [2.39, 5.316, 22.547], [7.012, 6.097, 16.403], [0.909, 5.4, 18.965], [8.789, 7.067, 22.126], [7.643, 8.823, 22.552], [1.027, 1.744, 18.951], [8.468, 10.279, 18.688], [5.125, 7.316, 17.411], [4.782, 7.067, 20.542], [10.084, 5.315, 22.492], [4.782, 3.567, 20.543], [2.062, 3.568, 20.73], [10.085, 8.812, 22.494], [6.388, 3.192, 12.726], [9.825, 0.254, 17.263], [6.41, 9.015, 18.849], [1.764, 4.411, 15.37], [5.26, 6.772, 15.476], [8.68, 8.333, 18.128], [7.311, 7.07, 20.742], [1.399, 10.55, 17.827], [7.003, 6.962, 18.257], [0.858, 8.838, 18.805], [1.98, 2.25, 16.596], [7.416, 5.236, 12.891], [3.303, 10.321, 17.999], [6.884, 8.375, 13.187], [8.066, 0.749, 15.061], [3.895, 4.973, 13.425], [4.812, 4.038, 18.664], [3.171, 4.266, 17.875], [7.24, 3.883, 13.849], [0.8, 3.111, 15.668], [1.189, 5.889, 15.412], [4.407, 0.706, 12.31], [10.167, 1.408, 11.525], [0.041, 2.138, 14.762], [8.715, 5.775, 18.219], [6.396, 4.54, 11.877], [7.604, 3.598, 15.298], [9.258, 5.93, 14.556], [9.801, 5.896, 12.001], [4.988, 2.138, 13.174]]}, "run_times": ["melt and quench of 2 cells with the learned potential PET-MAD, 64 runs (161 atoms): 1,880 to 5,848 s each on 4 vCPUs (AMD EPYC, Intel Xeon).", "r²SCAN relaxation, 127 runs (161 atoms): 128 to 845 s each on 16 vCPUs (AMD EPYC, Intel Xeon).", "HSE06 single point, 4 runs (161 atoms): 317 to 617 s each on 16 vCPUs (AMD EPYC)."]}